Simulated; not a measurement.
{"formula": "PbHfO3", "space_group": "Pbam", "property": "electric field gradients and quadrupole couplings", "method": {"name": "r²SCAN", "program": "dft", "known_error": "In our tests on 74 crystals, 83 quadrupole couplings of various elements lay typically 10% from the measured ones, and within 25% four times in five, though small ones can be far off."}, "notes": ["The gradients are for atoms at rest. Vzz is the tensor's principal value of largest size. A coupling is the size of eQVzz/h, for the isotope's tabulated quadrupole moment Q (Stone, IAEA, INDC(NDS)-0833, 2021). A site's number counts its element's sites in the structure's order.", "Spin–orbit coupling is left out, which can move the gradients at and beside Pb and Hf. In our tests it moved some heavy elements' by next to nothing, and Bi's in Bi₂Se₃ by over half.", "We haven't compared a gradient at Pb1 and Pb2 with measurement, so the known error doesn't cover it.", "The remaining notes are on the crystal's structure and ground state.", "The gap in r²SCAN is typically 20 to 30% too narrow, by our tests.", "With spin–orbit coupling a gap in r²SCAN is usually too narrow, so it needn't be nearer the real one than the gap without."], "caution": "The crystal's structure or ground state is in some doubt; see the notes after the results.", "structure": {"cell": {"a": 5.87, "b": 11.733, "c": 8.186}, "sites": [["Pb", "4g", 0.2061, 0.1301, 0], ["Pb", "4h", 0.1999, 0.1243, 0.5], ["Hf", "8i", 0.2413, 0.3761, 0.2504], ["O", "4e", 0, 0, 0.2928], ["O", "4f", 0, 0.5, 0.2685], ["O", "4g", 0.2039, 0.9018, 0], ["O", "4h", 0.2273, 0.8465, 0.5], ["O", "8i", 0.0285, 0.2394, 0.2221]], "relaxed_in": "r²SCAN", "starting_structure": "a measured one from the Crystallography Open Database"}, "values": {"sites": {"Pb1": {"Vzz_1e21_V_per_m2": -17.1, "asymmetry": 0.34}, "Pb2": {"Vzz_1e21_V_per_m2": -13.1, "asymmetry": 0.11}, "Hf": {"Vzz_1e21_V_per_m2": -5.49, "asymmetry": 0.56, "isotope": "177Hf", "quadrupole_coupling_size_MHz": 447, "highest_NQR_line_MHz": 92.7}, "O1": {"Vzz_1e21_V_per_m2": -1.07, "asymmetry": 0.44, "Vzz_axis": "at 16° to its shortest bond (to Hf)", "isotope": "17O", "quadrupole_coupling_size_MHz": 0.663, "highest_NQR_line_MHz": 0.192}, "O2": {"Vzz_1e21_V_per_m2": -0.97, "asymmetry": 0.18, "Vzz_axis": "towards a neighbouring Hf", "isotope": "17O", "quadrupole_coupling_size_MHz": 0.601, "highest_NQR_line_MHz": 0.179}, "O3": {"Vzz_1e21_V_per_m2": 1.42, "asymmetry": 0.19, "Vzz_axis": "at 80° to its shortest bond (to Hf)", "isotope": "17O", "quadrupole_coupling_size_MHz": 0.878, "highest_NQR_line_MHz": 0.262}, "O4": {"Vzz_1e21_V_per_m2": 1.54, "asymmetry": 0.11, "Vzz_axis": "at 86° to its shortest bond (to Hf)", "isotope": "17O", "quadrupole_coupling_size_MHz": 0.951, "highest_NQR_line_MHz": 0.285}, "O5": {"Vzz_1e21_V_per_m2": 1.39, "asymmetry": 0.67, "Vzz_axis": "at 86° to its shortest bond (to Hf)", "isotope": "17O", "quadrupole_coupling_size_MHz": 0.862, "highest_NQR_line_MHz": 0.241}}}, "ground_state": {"method": "r²SCAN", "program": "dft", "energy_above_hull_meV_per_atom": 19, "magnetic_order": "none"}, "notes_on_the_results": {"notes": ["By Löwdin's projections, O3's p orbital along the axis of Vzz holds 1.65 electrons, and the two across it 1.68 each on average; O4's p orbital along the axis of Vzz holds 1.65 electrons, and the two across it 1.68 each on average; O5's p orbital along the axis of Vzz holds 1.65 electrons, and the two across it 1.68 each on average. These counts move charge from anions to cations, so they compare only between sites with like neighbours, and to about 0.03 electron. In our tests an imbalance of under 0.2 electron followed the gradient poorly.", "The remaining notes are on the crystal's structure and ground state.", "The ground state's band edges weren't searched for again with spin–orbit coupling, so its gap with that may be too wide."]}, "run_times": {"this_property": ["r²SCAN single point with electric field gradients (40 atoms, 80 k-points): 19 s on 16 vCPUs (AMD EPYC).", "r²SCAN single point (40 atoms, 80 k-points): 25 s on 16 vCPUs (AMD EPYC).", "Together these used 12 vCPU-minutes."]}}